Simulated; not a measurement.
{"formula": "MgZr5N6", "space_group": "C2/m", "property": "dilute substitutional solute", "of": {"solute": "P"}, "method": {"name": "r²SCAN supercell, relaxed in a fixed cell and corrected for its strain", "program": "dft", "known_error": "In pure non-magnetic metals, plain r²SCAN missed 22 measured heats of solution by 0.13 eV on average and up to 0.5, 32 changes of volume by 0.6 Å³ and up to 3.8, with transition metals' the worst, and 18 bindings with a vacancy by 0.07 eV and up to 0.2, and all three heats at saturation were 0.3 to 0.7 eV too high; no compound was checked."}, "notes": ["One atom of P took the place of one of N or Zr or Mg in a supercell of 72 atoms that repeats every 9.7 Å, and the atoms were relaxed in the fixed cell. Each of six unlike sites was calculated.", "An element's sites are numbered in the order in which the structure lists them."], "values": {"replaces": "N", "site": ["N", "8j", 0.2479, 0.1648, 0.2499], "heat_of_solution_from_its_element_eV": 0.53, "chemical_potential_of_the_replaced_atom_for_that_heat_from_its_element_eV": -2.79, "heat_of_solution_at_saturation_eV": 2.52, "change_of_volume_Å3_per_solute_atom": 12.7}, "structure": {"cell": {"a": 5.576, "b": 9.67, "c": 5.575, "beta": 109.55}, "sites": [["Mg", "2a", 0, 0, 0], ["Zr", "2d", 0, 0.5, 0.5], ["Zr", "4g", 0, 0.3342, 0], ["Zr", "4h", 0, 0.1628, 0.5], ["N", "4i", 0.2463, 0, 0.7557], ["N", "8j", 0.2479, 0.1648, 0.2499]], "relaxed_in": "r²SCAN", "starting_structure": "a calculated one from the Alexandria database"}, "ground_state": {"method": "r²SCAN", "program": "dft", "energy_above_hull_meV_per_atom": 17, "magnetic_order": "none"}, "notes_on_the_results": {"notes": ["Its heat of solution on N2 is 0.53 eV, counted from black P (space group Cmce; measured enthalpies usually start from red P or else from white P, which lies higher). That is for the growth of the host that favours the solute most, with a chemical potential, counted from the element at 0 K, of −2.79 eV for N, in equilibrium with elemental Mg, solid ZrN from our own calculations and solid MgZr₃N₄ from our own calculations. The heat would be 0.65 eV on N1, 3.30 eV on Zr1, 3.32 eV on Zr3, 3.52 eV on Zr2 and 3.52 eV on Mg, in the growth that favours each. So those differences needn't be site preferences. The P prefers the site of N2 to that of Zr1 by 4.53 eV where the host is grown poorest in N, and the site of N2 to that of Zr1 by 1.01 eV where it is poorest in Zr or Mg. At saturation the heat on N2 is 2.52 eV, with chemical potentials, counted from the elements at 0 K, of −0.24 eV for P and −1.03 eV for N, in equilibrium with solid ZrN from our own calculations and solid ZrP from the Materials Project. That heat depends on how stable solid ZrN really is, for which only a predicted structure was used. The higher the heat at saturation, the less dissolves.", "With the P on N2, relaxing moves the nearest atoms: 1 Mg by 0.19 Å outwards; 5 Zr by 0.13 Å outwards on average. The P ends 0.09 Å off the site, and as nearest neighbours has 1 Mg at 2.36 Å and 5 Zr at 2.43 to 2.49 Å. By the cell's stress and the host's bulk modulus, each atom of P would swell the crystal by 12.7 Å³, or 108% of a mean atom's volume. For the fixed cell's strain, 0.10 eV has been taken off its energy there. For a large misfit, larger cells changed the heats by up to 0.2 eV in our three tests, and may change them by more. This state has no moments, and no run started with one on the solute.", "On N1 the P would change the volume by +12.6 Å³, and has 1 Mg at 2.34 Å and 5 Zr at 2.41 to 2.47 Å. On Zr1 it would change the volume by +0.1 Å³, ends 0.51 Å off the site, and has 3 N at 1.77 to 1.90 Å. On Zr3 it would change the volume by −0.7 Å³, and has 6 N at 1.78 to 2.75 Å. On Zr2 it would change the volume by +0.1 Å³, ends 0.51 Å off the site, and has 3 N at 1.78 to 1.86 Å. On Mg it would change the volume by +2.0 Å³, and has 6 N at 1.81 to 2.66 Å.", "No site between the atoms was calculated. Each cell was relaxed again after the P had been pushed 0.3 Å off its place, so that no symmetry could hold it. That lowered the cell's energy by 0.92 eV for the lone P on Zr1, 0.24 eV for the lone P on Zr3, 0.19 eV for the lone P on Zr2 and 0.64 eV for the lone P on Mg, and the results above are for those forms. A lower form may still have been missed. Zero-point motion and the entropy of vibrations are left out."]}, "run_times": {"this_property": ["Choice of a supercell: 3 s on 16 vCPUs (Intel Xeon).", "r²SCAN single point, 8 runs: from 59 s to 3.2 min (both of those: 72 atoms, 24 k-points, spin-polarised) on 4 vCPUs, summing to 14 min.", "r²SCAN single point, 8 runs (72 atoms): from 49 s (24 k-points, spin-polarised) to 4.3 min (180 k-points) on 16 vCPUs, summing to 16 min.", "r²SCAN single point, 7 runs (72 atoms): from 5 s (24 k-points, spin-polarised) to 10 s (180 k-points) on one H100 GPU, summing to 53 s.", "r²SCAN relaxation in a fixed cell, 12 runs (72 atoms, 24 k-points): from 4 s (4 steps) to 6 s (7 steps) on one H100 GPU, summing to 66 s.", "r²SCAN relaxation in a fixed cell, 10 runs (72 atoms, 24 k-points): from 14 s (4 steps) to 2.0 min (6 steps) on 16 vCPUs, summing to 8.6 min.", "Together these used 7.6 vCPU-hours and 2.0 min of an H100.", "Its runs, timed or not, include those on the perfect crystal, but not any shared ones behind its elements' energies and its competing phases."]}}